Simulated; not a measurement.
{"formula": "LiEuNiF6", "space_group": "P-31c", "property": "relaxed structure and formation energy", "method": {"name": "r²SCAN+U (U = 2.4 eV on Ni)", "program": "dft", "known_error": "On oxides and halides with a U in our tests, it missed measured formation enthalpies by 0.03 eV per atom and volumes by 1% on average. Its competing phases and elements may have used any of our builds. Put on one zero, their energies agreed within 0.13 meV per atom in nine of ten, but about one magnetic run in fifty ended in another state."}, "notes": ["A learned potential took the relaxation's first steps, and DFT finished it. No distortion of lower symmetry was looked for, except any that an order of spins or orbitals brings, so the crystal may be unstable against one.", "The hull is built from a list of measured and predicted phases of these elements, in the same method. Most of those were relaxed by a learned potential and then loosely by DFT, which in a few left the potential's cell as it was.", "The energies of the metals with a U, and of O₂, F₂ and Cl₂, each have a shift that is fitted to measured formation enthalpies.", "In our tests on fluorides of Cr and Co, the method favoured the metal's higher valence by about 0.2 eV per metal atom, which bears on the energy above the hull.", "The formation energy is relative to bcc Li, distorted bcc Eu (antiferromagnetic in r²SCAN), Ni's fitted energy and F₂'s fitted energy.", "Our list of phases has no other structure of this formula, so none was compared.", "r²SCAN puts Eu's filled 4f levels too high, which narrows the gap of a compound of divalent Eu or closes it, and its volume can be 5% too small. It also binds trivalent Eu too weakly, by about 0.6 eV for each Eu atom beyond its usual error, in our test against measurement.", "Its gap is called direct or indirect in the zone of the magnetic cell, which is twice as large as the crystal's primitive cell and folds its bands.", "Beside the open 4f shell of trivalent Ce, Eu or Yb, the gap in r²SCAN+U usually opens at the 4f levels, and was 4 to 8 times too narrow in our tests on five oxides.", "r²SCAN+U can choose the wrong magnetic order, or give one to a crystal that really has none."], "caution": "Some of these results are doubtful; see the notes after them.", "values": {"formation_energy_eV_per_atom": -3.22, "energy_above_hull_meV_per_atom": 41, "band_gap_eV": 0.81, "gap_is_direct": true, "least_direct_gap_eV": 0.81, "density_g_per_cm3": 4.9, "volume_Å3_per_atom": 12.49, "magnetic_order": "antiferromagnetic", "kind_of_order_is_decided_in_this_method": false, "net_moment_μB_per_formula_unit": 0.0, "dimensions_of_bonding": 3, "is_polar": false, "nearest_neighbours_Å": {"Ni–F": 2.0, "Li–F": 2.01, "Eu–F": 2.25}, "neighbours": {"Li": "6 F at 2.01 Å [LiF₆ octahedron, angles 85 to 92°]", "Eu": "6 F at 2.25 Å [EuF₆ octahedron]", "Ni": "6 F at 2.00 Å [NiF₆ octahedron, angles 86 to 92°]", "F": "1 Ni at 2.00 Å, 1 Li at 2.01 Å and 1 Eu at 2.25 Å"}, "shortest_distances_of_other_pairs_Å": {"Li–Ni": 2.95, "Li–Eu": 3.86, "Eu–Ni": 3.86}, "lowest_mixture_of_other_formulas": [{"formula": "LiEuF4", "space_group": "I4_1/a", "share_of_atoms": 0.667, "formation_energy_eV_per_atom": -3.738, "structure_is_by_analogy": true}, {"formula": "NiF2", "space_group": "P4_2/mnm", "share_of_atoms": 0.333, "formation_energy_eV_per_atom": -2.309, "structure_is_from": "the Materials Project"}], "energy_above_that_mixture_meV_per_atom": 41}, "structure": {"cell": {"a": 5.109, "c": 9.942}, "sites": [["Li", "2c", "1/3", "2/3", 0.25], ["Eu", "2b", 0, 0, 0], ["Ni", "2d", "2/3", "1/3", 0.25], ["F", "12i", 0.0024, 0.3523, 0.6371]], "relaxed_in": "r²SCAN+U (U = 2.4 eV on Ni)", "before_relaxation": {"source": "a calculated one from the Open Quantum Materials Database", "space_group": "P-31c", "cell": {"a": 4.954, "c": 9.887}, "sites": [["Li", "2c", "1/3", "2/3", 0.25], ["Eu", "2b", 0, 0, 0], ["Ni", "2d", "2/3", "1/3", 0.25], ["F", "12i", 0.0119, 0.3734, 0.6401]]}}, "notes_on_the_results": {"notes": ["Through its 6 F, Li shares edges with 3 Ni, and corners with 6 Eu. Through its 6 F, Eu shares corners with 6 Li and 6 Ni. Through its 6 F, Ni shares edges with 3 Li, and corners with 6 Eu.", "The relaxed crystal is itself among the listed phases, one built by analogy with a form of LiSrNiF₆.", "Its Eu has a moment of about 6 μB, which marks it as trivalent, or nearly so. The real trivalent ion has no moment in its ground state, since its orbital moment, which is left out here, cancels its spin. r²SCAN+U also puts its one empty majority-spin 4f level at or just above the Fermi level, which closes any real gap or makes it far too narrow.", "The magnetic order is undecided, since the lowest states are too close to rank with confidence.", "In its magnetic order, a distortion strains the crystal by up to 1.1% and shifts atoms by up to 0.02 Å, which is averaged out in the structure that is given.", "Occupations of the d shells' natural orbitals, out of 1 for each spin, with U = 2.4 eV on Ni: Ni, majority 1.00 × 4, 0.99 and minority 1.00 × 3, 0.10 × 2."]}, "run_times": {"relaxation_and_ground_state": ["The learned potential PET-OMat, first guess at the structure, which DFT may not use (18 atoms): 8 s on 4 vCPUs (AMD EPYC).", "r²SCAN+U single point, 6 runs (18 atoms, spin-polarised): from 75 s (108 k-points, light settings) to 2.9 min (150 k-points, light settings) on 4 vCPUs (Intel Xeon), summing to 12 min.", "r²SCAN+U single point, 4 runs (18 atoms, spin-polarised): from 22 s (150 k-points, light settings) to 1.8 min (500 k-points) on 16 vCPUs, summing to 3.7 min.", "r²SCAN+U search for the lowest filling of the orbitals (18 atoms, 12 k-points, spin-polarised, light settings): 2.7 min on 4 vCPUs (Intel Xeon).", "r²SCAN+U relaxation (18 atoms, 256 k-points, spin-polarised, 5 steps): 2.2 min on 16 vCPUs (Intel Xeon).", "r²SCAN+U single point, 16 runs (spin-polarised): from 9 s (18 atoms, 108 k-points, light settings) to 1.9 min (36 atoms, 96 k-points, light settings) on 16 vCPUs, summing to 15 min.", "r²SCAN+U relaxation, 2 runs (spin-polarised, 6 steps): 38 s (18 atoms, 108 k-points) and 46 s (36 atoms, 54 k-points) on 16 vCPUs (Intel Xeon).", "r²SCAN+U single point with band energies, 2 runs (36 atoms, 90 k-points, spin-polarised): 37 s (bands at 28 k-points) and 63 s (bands at 122 k-points) on 16 vCPUs.", "Together these used 7.3 vCPU-hours."]}}